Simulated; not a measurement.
{"formula": "Ti3W", "space_group": "Fm-3m", "property": "surface energy and work function", "of": {"face": "(1 1 1)", "termination": "half a plane of Ti, with Ti at 0.93 Å and W at 1.85 Å beneath it as cut"}, "method": {"name": "r²SCAN on a slab", "program": "dft", "known_error": "In our r²SCAN tests on four faces of Fe and Ni, work functions were 0.25 to 1.0 eV too low, and Fe's mean surface energy matched measurement; other magnets' are untested."}, "notes": ["Those differ slightly, which adds to the error of any difference between the runs, and can by itself fail a check.", "The slab was started in the crystal's magnetic order, and no other was tried at the face.", "The surface stress is rough: in our test on one face of a metal, it went from 0.8 to 1.9 N/m with the mesh and the thickness.", "The moments are sizes, for each element's outermost atoms, however deep those lie. Each is within a sphere whose radius is about 0.4 of its atom's shortest bond, so a change in that bond at the face changes the value by that alone.", "The cut leaves half of one plane on each side, and a face that ends in a whole plane can have very different values.", "The cut breaks 39.2 Ti–Ti (2.78 to 3.21 Å) and 28.0 Ti–W (2.78 to 3.21 Å) bonds per nm², for the two new faces together.", "The slab is bare and stoichiometric. A learned potential (PET-OMat) chose its cut and starting positions, from which r²SCAN relaxed it, with its middle held. A reconstruction may have been missed, and no other thickness was tried.", "The values leave out spin–orbit coupling.", "The remaining notes are on the crystal's structure and ground state.", "r²SCAN can give a metal moments that are too large, or that the real one lacks, and can choose the wrong order."], "structure": {"cell": {"a": 6.418}, "sites": [["Ti", "4a", 0, 0, 0], ["Ti", "8c", 0.25, 0.25, 0.25], ["W", "4b", 0.5, 0.5, 0.5]], "relaxed_in": "r²SCAN", "starting_structure": "an ordered model of a disordered alloy, made by putting other elements into a structure from the Materials Project or the Crystallography Open Database and relaxing it with the learned potential PET-OMat", "slab": {"atoms": 24, "thickness_A": 11.1, "surface_cell": {"a": 4.54, "b": 7.86, "gamma": 90.0}}}, "values": {"surface_energy_J_per_m2": 2.24, "work_function_eV": 3.65, "tensile_surface_stress_averaged_over_directions_N_per_m": 2.3, "outer_atoms_move_out_from_slab_middle_A": {"Ti": -0.34}, "moment_within_spheres_of_topmost_atoms_μB": {"Ti": 0.89, "W": 0.39}, "their_moment_within_spheres_in_the_crystal_μB": {"Ti": 0.98, "W": 0.42}}, "ground_state": {"method": "r²SCAN", "program": "dft", "energy_above_hull_meV_per_atom": 81, "magnetic_order": "ferromagnetic"}, "notes_on_the_results": {"notes": ["Another cut of this face gives 2.2 J/m², as the mean of its two sides.", "The remaining notes are on the crystal's structure and ground state.", "Another structure of this formula, one from Alexandria in space group P2_1/m, lies 12 meV per atom below the crystal."]}, "run_times": {"this_property": ["The learned potential PET-OMat, first guess at the structure, which DFT may not use (4 atoms): 8 s on 4 vCPUs (Intel Xeon).", "The learned potential PET-OMat, screening and relaxations of candidate slabs, 3 runs (at most 96 atoms): from 25 s (1 face) to 71 s (8 faces) on 16 vCPUs (AMD EPYC), summing to 2.1 min.", "r²SCAN relaxation in a fixed cell, 4 runs (spin-polarised, cell with vacuum): from 26 s (16 atoms, 64 k-points, 5 steps) to 63 s (24 atoms, 40 k-points, 6 steps) on 16 vCPUs (AMD EPYC), summing to 2.6 min.", "r²SCAN single point, 4 runs (spin-polarised): from 27 s (12 atoms, 144 k-points, cell with vacuum) to 50 s (20 atoms, 108 k-points, cell with vacuum) on 16 vCPUs (AMD EPYC), summing to 2.6 min.", "r²SCAN single point, 3 runs (4 atoms, spin-polarised): from 43 s (3,024 k-points) to 78 s (3,132 k-points) on 4 vCPUs (AMD EPYC), summing to 2.8 min.", "r²SCAN single point (24 atoms, 84 k-points, spin-polarised, cell with vacuum): 2.2 min on 16 vCPUs (AMD EPYC).", "Together these used 2.7 vCPU-hours.", "These runs were for 4 cuts of its faces together."]}}